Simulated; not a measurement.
{"formula": "La2CoGaBi", "space_group": "P4/mmm", "property": "Bader charges", "method": {"name": "r²SCAN+rVV10, with Bader's analysis of the density", "program": "our DFT code", "known_error": "In our tests on over 100 crystals, our DFT code's and VASP's mean charges of an element differed by 0.01 e in the median, and by about 0.3 e at most, in perchlorates, where our DFT code's match a calculation with all the electrons."}, "notes": ["A Bader charge is not an oxidation state: in a salt it's usually smaller, and in an alloy it also counts how the atoms share the space.", "Our own script averages the atoms' charges, and gives any maximum of the density on a bond between two like atoms of a non-metal or metalloid to those atoms.", "Electrons between the atoms, as in an electride, count as an atom's unless the density has a maximum there.", "The values leave out spin–orbit coupling.", "The remaining notes are on the crystal's structure and ground state.", "r²SCAN puts the magnetic metals Cr, Fe and Co too low in energy beside many of their compounds, so one that has been made can seem unstable, most of all where that element is among its competing phases."], "values": {"mean_charges_e": {"La": 1.27, "Co": -0.97, "Ga": -0.16, "Bi": -1.42}, "mean_basin_volumes_Å3": {"La": 23.7, "Co": 17.1, "Ga": 22.0, "Bi": 42.1}}, "structure": {"cell": {"a": 5.279, "c": 4.612}, "sites": [["La", "2e", 0, 0.5, 0.5], ["Co", "1b", 0, 0, 0.5], ["Ga", "1a", 0, 0, 0], ["Bi", "1c", 0.5, 0.5, 0]], "relaxed_in": "r²SCAN+rVV10", "starting_structure": "a calculated one from the Alexandria database"}, "ground_state": {"method": "r²SCAN+rVV10", "program": "our DFT code", "energy_above_hull_meV_per_atom": 128, "magnetic_order": "none"}, "run_times": {"this_property": ["Our DFT code, r²SCAN+rVV10 single point with Bader charges (5 atoms, 686 k-points): 28 s on 4 vCPUs (AMD EPYC)."]}}